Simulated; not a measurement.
{"formula": "Co2GaAl", "space_group": "Fm-3m", "property": "surface energy and work function", "of": {"face": "(1 1 0)", "termination": "Co2GaAl, with Co2GaAl at 1.99 Å beneath it as cut"}, "method": {"name": "r²SCAN on a slab", "program": "dft", "known_error": "In our r²SCAN tests on four faces of Fe and Ni, work functions were 0.25 to 1.0 eV too low, and Fe's mean surface energy matched measurement; other magnets' are untested."}, "notes": ["The slab was started in the crystal's magnetic order, and no other was tried at the face.", "The surface stress is rough: in our test on one face of a metal, it went from 0.8 to 1.9 N/m with the mesh and the thickness.", "The moments are sizes, for each element's outermost atoms, however deep those lie. Each is within a sphere whose radius is about 0.4 of its atom's shortest bond, so a change in that bond at the face changes the value by that alone.", "The cut breaks 17.3 Co–Al (2.46 Å), 17.3 Co–Co (2.81 Å), 17.3 Co–Ga (2.46 Å) and 17.3 Ga–Al (2.81 Å) bonds per nm², for the two new faces together.", "The slab is bare and stoichiometric. A learned potential (PET-OMat) chose its cut and starting positions, from which r²SCAN relaxed it. A reconstruction may have been missed, and no other thickness was tried.", "The remaining notes are on the crystal's structure and ground state.", "r²SCAN puts the magnetic metals Cr, Fe and Co too low in energy beside many of their compounds, so one that has been made can seem unstable, most of all where that element is among its competing phases.", "r²SCAN can give a metal moments that are too large, or that the real one lacks, and can choose the wrong order."], "caution": "Some of these results are doubtful; see the notes after them.", "values": {"surface_energy_J_per_m2": 2.0, "work_function_eV": 4.95, "tensile_surface_stress_averaged_over_directions_N_per_m": 2.4, "outer_atoms_move_out_from_slab_middle_A": {"Ga": 0.09, "Al": 0.05, "Co": -0.01}, "moment_within_spheres_of_topmost_atoms_μB": {"Co": 1.38}, "their_moment_within_spheres_in_the_crystal_μB": {"Co": 0.7}}, "structure": {"cell": {"a": 5.69}, "sites": [["Co", "8c", 0.25, 0.25, 0.25], ["Ga", "4a", 0, 0, 0], ["Al", "4b", 0.5, 0.5, 0.5]], "relaxed_in": "r²SCAN", "starting_structure": "a calculated one from the Alexandria database", "slab": {"atoms": 24, "thickness_A": 11.9, "surface_cell": {"a": 3.98, "b": 5.82, "gamma": 90.0}}}, "ground_state": {"method": "r²SCAN", "program": "dft", "energy_above_hull_meV_per_atom": 2, "magnetic_order": "antiferromagnetic"}, "notes_on_the_results": {"notes": ["Those differ slightly, which adds to the error of any difference between the runs, and can by itself fail a check.", "The remaining notes are on the crystal's structure and ground state.", "In its magnetic order, a distortion strains the crystal by up to 2.2%, which is averaged out in the structure that is given."]}, "run_times": {"this_property": ["The learned potential PET-OMat, first guess at the structure, which DFT may not use (8 atoms): 15 s on 4 vCPUs (Intel Xeon).", "The learned potential PET-OMat, screening and relaxations of candidate slabs, 3 runs (at most 96 atoms): from 27 s (1 face) to 76 s (7 faces) on 16 vCPUs, summing to 2.5 min.", "r²SCAN relaxation in a fixed cell, 5 runs (spin-polarised, cell with vacuum): from 61 s (32 atoms, 49 k-points, 5 steps) to 7.5 min (64 atoms, 30 k-points, 6 steps) on 16 vCPUs, summing to 18 min.", "r²SCAN single point, 11 runs (spin-polarised): from 10 s (8 atoms, 2,352 k-points) to 5.2 min (64 atoms, 56 k-points, cell with vacuum) on 16 vCPUs, summing to 22 min.", "r²SCAN relaxation in a fixed cell (16 atoms, 100 k-points, spin-polarised, cell with vacuum, 5 steps): 13 min on 16 vCPUs (Intel Xeon).", "Together these used 15 vCPU-hours.", "These runs were for 6 cuts of its faces together."]}}